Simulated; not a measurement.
{"formula": "PdAu3Al2", "space_group": "C2/m", "property": "relaxed structure and formation energy", "method": {"name": "r²SCAN", "program": "dft", "known_error": "On alloys and other crystals with few anions or none in our tests, it missed measured formation enthalpies by 0.05 eV per atom and volumes by 1.5% on average. Its competing phases and elements may have used any of our builds. Put on one zero, their energies agreed within 0.13 meV per atom in nine of ten, but about one magnetic run in fifty ended in another state."}, "notes": ["A learned potential took the relaxation's first steps, and DFT finished it. No distortion of lower symmetry was looked for, except any that an order of spins or orbitals brings, so the crystal may be unstable against one.", "The values with spin–orbit coupling rest on a further run, with no atom moved. All the others leave it out.", "The hull is built from a list of measured and predicted phases of these elements, in the same method. Most of those were relaxed by a learned potential and then loosely by DFT, which in a few left the potential's cell as it was.", "In our tests the cohesive energies of 22 transition metals missed by 0.4 eV per atom on average, and a compound carries its elements' errors in proportion.", "The states at the Fermi level are averaged over about 0.1 eV.", "A label such as Au1 counts that element's sites, in the structure's order.", "The formation energy is relative to fcc Pd (ferromagnetic in r²SCAN, unlike the real metal; the moments lower that metal by about 10 meV per Pd atom), fcc Au and fcc Al.", "Our list of phases has no other structure of this formula, so none was compared."], "structure": {"cell": {"a": 12.561, "b": 3.901, "c": 8.982, "beta": 118.11}, "sites": [["Pd", "4i", 0.1279, 0, 0.0766], ["Au", "4i", 0.038, 0, 0.3488], ["Au", "4i", 0.2921, 0, 0.6382], ["Au", "4i", 0.3752, 0, 0.3563], ["Al", "4i", 0.2136, 0, 0.8684], ["Al", "4i", 0.4744, 0, 0.1328]], "relaxed_in": "r²SCAN", "before_relaxation": {"source": "a calculated one from the Alexandria database", "space_group": "C2/m", "cell": {"a": 12.725, "b": 4.02, "c": 8.83, "beta": 118.06}, "sites": [["Pd", "4i", 0.1275, 0, 0.0741], ["Au", "4i", 0.0329, 0, 0.3464], ["Au", "4i", 0.2959, 0, 0.6379], ["Au", "4i", 0.3726, 0, 0.3585], ["Al", "4i", 0.2165, 0, 0.8679], ["Al", "4i", 0.4729, 0, 0.1334]]}}, "values": {"formation_energy_eV_per_atom": -0.401, "energy_above_hull_meV_per_atom": 77, "cohesive_energy_eV_per_atom": 3.99, "band_gap_eV": 0.0, "states_at_fermi_level_per_eV_per_atom": 0.27, "unenhanced_sommerfeld_coefficient_mJ_per_K2_per_mol_of_atoms": 0.65, "density_g_per_cm3": 12.86, "volume_Å3_per_atom": 16.17, "magnetic_order": "none", "formation_energy_with_spin_orbit_eV_per_atom": -0.408, "band_gap_with_spin_orbit_eV": 0.0, "states_at_fermi_level_with_spin_orbit_per_eV_per_atom": 0.28, "dimensions_of_bonding": 3, "is_polar": false, "nearest_neighbours_Å": {"Pd–Al": 2.56, "Au–Al": 2.6}, "neighbours": {"Pd": "7 Al at 2.56 to 2.95 Å, 1 Pd at 2.84 Å and 4 Au (1 at 2.93, 2 at 2.99 and 1 at 3.14 Å)", "Au1": "3 Al (2 at 2.60 and 1 at 2.83 Å), 8 Au at 2.85 to 3.28 Å and 1 Pd at 3.14 Å", "Au2": "2 Al at 2.67 and 2.68 Å, 8 Au at 2.85 to 3.16 Å and 2 Pd at 2.99 Å [cuboctahedron]", "Au3": "3 Al (2 at 2.65 and 1 at 2.82 Å), 8 Au at 2.85 to 3.16 Å and 1 Pd at 2.93 Å [cuboctahedron]", "Al1": "3 Pd (1 at 2.56 and 2 at 2.66 Å), 4 Au (2 at 2.65, 1 at 2.68 and 1 at 2.83 Å) and 5 Al (2 at 2.86, 1 at 3.01 and 2 at 3.06 Å) [cuboctahedron]", "Al2": "4 Pd (2 at 2.59 and 2 at 2.95 Å), 4 Au (2 at 2.60, 1 at 2.67 and 1 at 2.82 Å) and 4 Al (1 at 2.75, 1 at 3.01 and 2 at 3.06 Å) [distorted cuboctahedron]"}, "lowest_mixture_of_other_formulas": [{"formula": "Au8Al3", "space_group": "R-3c", "share_of_atoms": 0.458, "formation_energy_eV_per_atom": -0.274, "structure_is_from": "the Materials Project"}, {"formula": "PdAl", "space_group": "P2_13", "share_of_atoms": 0.333, "formation_energy_eV_per_atom": -0.926, "structure_is_from": "the Materials Project"}, {"formula": "Au4Al", "space_group": "P2_13", "share_of_atoms": 0.208, "formation_energy_eV_per_atom": -0.212, "structure_is_from": "the Materials Project"}], "energy_above_that_mixture_meV_per_atom": 77}, "notes_on_the_results": {"notes": ["No lower state came from starting with parallel or opposed spins.", "Its electrons could fill whole bands, but these overlap the next by at least 1.98 eV."]}, "run_times": {"relaxation_and_ground_state": ["The learned potential PET-MAD, first guess at the structure, which DFT may not use (12 atoms): 12 s on 4 vCPUs (Intel Xeon).", "r²SCAN single point, 3 runs (12 atoms): from 16 s (189 k-points, light settings) to 20 s (54 k-points, spin-polarised) on 4 vCPUs (AMD EPYC), summing to 52 s.", "r²SCAN single point, 9 runs: from 8 s (12 atoms, 189 k-points, spin-polarised, light settings) to 28 s (24 atoms, 96 k-points, spin-polarised, light settings) on 16 vCPUs (AMD EPYC), summing to 2.2 min.", "r²SCAN relaxation, 2 runs (12 atoms): 14 s (240 k-points, 7 steps) and 18 s (432 k-points, 6 steps) on 16 vCPUs (AMD EPYC).", "r²SCAN single point with band energies (12 atoms, 240 k-points, bands at 314 k-points): 16 s on 16 vCPUs (AMD EPYC).", "r²SCAN single point with density of states (12 atoms, 108 k-points, 864-point k-mesh for the density of states): 12 s on 16 vCPUs (AMD EPYC).", "r²SCAN+SOC single point with density of states (12 atoms, 108 k-points, 864-point k-mesh for the density of states): 39 s on 16 vCPUs (AMD EPYC).", "Together these used 66 vCPU-minutes."]}}